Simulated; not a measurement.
{"property": "hyperfine couplings of a paramagnetic defect, as ESR and ENDOR would see them", "host": "SiGe, ordered as zinc blende (the real alloy is random)", "formula": "SiGe", "defect": "Cd on a site of Si", "symbol": "Cd_Si", "charge": 0, "spin_S": "1", "method": "Every coupling is calculated by DFT, and not measured, in the plane-wave PAW program VASP 6.6.1 (a patched build), with the tensors as in Szász, Hornos, Marsman and Gali (Phys. Rev. B 88, 075202). Each is under its method's name: the screened hybrid HSE06; DD-PBE0, an unscreened hybrid with a share of 1/ε∞ = 0.081 of exact exchange (with ε∞ from HSE06 in our DFT code); the meta-GGA r²SCAN; or the GGA PBEsol. With less exact exchange a trapped carrier tends to spread further. The cell has 216 sites, on r²SCAN's lattice from our DFT code, with the Γ point alone, a cutoff of 400 eV and the PAW files Cd_GW, Ge_GW and Si_GW. The starting structure and the spin came from an earlier search over sites, shapes and spins, in r²SCAN and HSE06 in our DFT code. HSE06 relaxed it at that spin, aiming at forces under 0.05 eV/Å. Each method was then made self-consistent at that one structure and spin, from HSE06's orbitals. To show the one k-point's error, which is probably smaller in the hybrids, PBEsol was also run on a 2×2×2 Monkhorst–Pack mesh. It leaves out the frozen core's polarisation at Cd, Ge and Si. No quadrupole coupling is given for Ge, as the field gradient there depends too much on the PAW file or on spin–orbit coupling. No zero-field splitting is given, since this method can't give one for spins on heavier atoms or on separate anions. The calculation is scalar-relativistic, with no spin–orbit coupling, and so has no g shift and no orbital term. It has no vibrations either. Nuclear spins, moments and abundances are from EasySpin's table, after Stone (IAEA INDC(NDS)-0658 and 0650).", "lab_check": "For nuclei other than transition-metal guests' own, the method passed its check against 73 measured couplings of 45 centres: HSE06's median error in a coupling's size was 7%, with 65 within 30%. DD-PBE0's was 7%, r²SCAN's 10% and PBEsol's 19%. HSE06's median error in 16 measured quadrupole couplings' sizes was 8%, and 58 of 71 centres had the point group of their source's model. Signs weren't checked, and many of the measured values were read from abstracts or from others' tables. Another 8 measured centres have no finished calculation.", "known_error": "In tests in HSE06 on a few centres, the largest coupling of the atom with the most spin changed by up to 7% in a cell twice as large (5 centres, in SiC, AlN, Si₃N₄ and HfO₂), by up to 3% with a higher cutoff and finer grids (9 centres), and by under 1% when relaxed further (10). In the first two of those tests, weaker couplings changed by up to 11% and 6%. All of those were at the Γ point. For five more centres in smaller cells of InGaZnO₄, In₂O₃ and ZnO, three of them at a mean-value point, the higher cutoff and finer grids changed none by over 4%. In narrower gaps the spin reaches further, and the errors are larger: for Se⁺ in Si, in PBEsol, 512 sites on a mesh changed the nearest Si's coupling by about 20%, and a weaker one by over a factor of two. Each PAW file was tested on a few small radicals or free ions, against all-electron X2C in PySCF in the same functional, with the coupling's operator by our own code. Each isotope below has VASP's error in a for the worst test with s-like spin, and for the worst with pure p or d spin, whose a comes from polarisation alone, where there was such a test. Those errors are percentages of the all-electron HSE06 value, and a positive one lies on the side away from zero. With p or d spin, much of r²SCAN's and PBEsol's difference from HSE06 in a is this error in the core's treatment, so b and the atoms' spins compare the functionals more fairly. The field gradients weren't tested in that way. Quadrupole couplings of B, Zn, Ga, Ge and In may be somewhat off. Searching 47 defects again, with three times the random moves, found a state that was over 0.1 eV lower at 5 of their 154 stable charges (3%), all in oxides.", "definitions": "Couplings are for H = S·A·I, with the state's whole spin S, and include the sign of the isotope's magnetic moment. The isotropic part a is the contact term. The axial part b is half of the dipolar principal value of largest size, so an axial tensor has a + 2b along its axis and a − b across it. At g = 2, 28.0 MHz splits a line by 1 mT. Vzz is the electric field gradient's principal value of largest size, and η is |Vxx − Vyy|/|Vzz|. In the methods other than HSE06, b and Vzz are from the principal values whose axes lie nearest to HSE06's. An atom's spin is the net spin, in electrons, of all the space that is nearer to it than to any other atom, so a vacancy's is shared among its neighbours. The parts by angular momentum are those within its PAW sphere, which misses much of a diffuse orbital and can take in some of a neighbour's. Places are in Å from the defect's middle. They and the axes are in the Cartesian frame of the primitive cell below. A small v is a vacancy.", "notes": ["Another state, with S = 0, was relaxed too, and in HSE06 lies 0.08 eV above this one, which is too close to tell which is the ground state.", "In HSE06 13% of the net spin lies on the half of the cell's atoms that are furthest from the defect and from its main spins, so its couplings probably depend on the cell's size.", "In PBEsol on the mesh a level is partly filled, or a filled one lies above an empty one, so there the state isn't a gapped ground state at this spin."], "structure_in_HSE06": {"in_words": "One Cd lies on a 4-fold site of Si, with 4 Ge at 2.50 to 2.60 Å.", "atoms_as_element_x_y_z_spin": ["Cd 0.00 0.00 0.00 0.20", "Ge 1.44 -1.44 1.44 0.01", "Ge 1.43 1.54 -1.54 0.24", "Ge -1.54 -1.43 -1.54 0.24", "Ge -1.54 1.54 1.43 0.24"]}, "spin_on_all_atoms_by_element": {"HSE06": {"Cd": 0.2, "Ge": 1.24, "Si": 0.56}, "DD-PBE0": {"Cd": 0.17, "Ge": 1.18, "Si": 0.65}, "r²SCAN": {"Cd": 0.17, "Ge": 1.22, "Si": 0.61}, "PBEsol": {"Cd": 0.14, "Ge": 1.14, "Si": 0.72}, "PBEsol on the mesh": {"Cd": 0.17, "Ge": 1.14, "Si": 0.7}}, "isotopes": {"¹¹¹Cd": {"I": "1/2", "γ/2π_MHz/T": -9.069, "natural_abundance_percent": 12.8, "tests_on_radicals": {"with s-like spin": {"all_electron_a_in_HSE06_MHz": -3658, "VASP's_error_percent": {"HSE06": -2, "r²SCAN": -4, "PBEsol": 2}}, "VASP's_error_in_b_in_HSE06_percent": 3}}, "⁷³Ge": {"I": "9/2", "γ/2π_MHz/T": -1.49, "Q_barn": -0.19, "natural_abundance_percent": 7.73, "tests_on_radicals": {"with s-like spin": {"all_electron_a_in_HSE06_MHz": -209, "VASP's_error_percent": {"HSE06": 1, "r²SCAN": -2, "PBEsol": 1}}, "with pure p spin": {"all_electron_a_in_HSE06_MHz": -60.2, "VASP's_error_percent": {"HSE06": -3, "r²SCAN": -14, "PBEsol": 0}}, "VASP's_error_in_b_in_HSE06_percent": 1}}, "²⁹Si": {"I": "1/2", "γ/2π_MHz/T": -8.465, "natural_abundance_percent": 4.6832, "tests_on_radicals": {"with s-like spin": {"all_electron_a_in_HSE06_MHz": -416, "VASP's_error_percent": {"HSE06": 1, "r²SCAN": -5, "PBEsol": 2}}, "with pure p spin": {"all_electron_a_in_HSE06_MHz": -145, "VASP's_error_percent": {"HSE06": 3, "r²SCAN": -15, "PBEsol": 8}}, "VASP's_error_in_b_in_HSE06_percent": -1}}}, "about_the_shells": "No symmetry was imposed on the runs. The approximate point group has those of the crystal's operations that keep the nearby atoms within 0.07 Å (0.2 Å in a flexible network, if its bonds match), and the main spins and their couplings within 15%, in HSE06 or on a mesh if one was run. Spins and tensors are averaged over it, since the supercell and its k-point often have less symmetry than the defect. Where they split like nuclei by more than that, the group found is too low. A shell is the nuclei of one element that lie about as far from the defect's middle and whose principal values match within about 5% of the largest, by symmetry or by chance. Its values are their mean, and its place, neighbours and axis are those of one of them. Only the defect's own atoms, those with the most spin and the most strongly coupled are given, and none that lies nearly as close to the defect's image in the next cell. The values are for one frozen structure, whose spin can be gathered on fewer atoms than ESR finds. A real centre that hops or tunnels between like distortions shows their average, and one on another of the host's sites may differ.", "approximate_point_group": "C3v", "shells": [{"nucleus": "¹¹¹Cd", "count": 1, "role": "the defect's own", "place_Å": "0.00 0.00 0.00", "from_the_nearest_atom_with_the_most_spin_Å": 2.6, "neighbours": "4 Ge at 2.50 to 2.60 Å", "spin_on_each_atom": {"HSE06": 0.204, "DD-PBE0": 0.172, "r²SCAN": 0.171, "PBEsol": 0.143, "PBEsol on the mesh": 0.165}, "spin_in_its_sphere_in_HSE06": {"s": -0.006, "p": 0.112, "d": 0.022, "f": 0.001}, "isotropic_a_MHz": {"HSE06": 125, "DD-PBE0": 72.5, "r²SCAN": 105, "PBEsol": 28.1, "PBEsol on the mesh": 33.5}, "axial_b_MHz": {"PBEsol": 19.8, "PBEsol on the mesh": 6.39}, "principal_values_in_HSE06_MHz": [184, 95.0, 95.0], "axis_of_b_in_HSE06": "-0.58 0.58 -0.58"}, {"nucleus": "⁷³Ge", "count": 3, "role": "the one with the most spin in HSE06", "place_Å": "1.43 1.54 -1.54", "neighbours": "3 Si at 2.36 to 2.38 Å and 1 Cd at 2.60 Å", "spin_on_each_atom": {"HSE06": 0.236, "DD-PBE0": 0.191, "r²SCAN": 0.201, "PBEsol": 0.155, "PBEsol on the mesh": 0.143}, "spin_in_its_sphere_in_HSE06": {"s": 0.01, "p": 0.131, "d": 0.003}, "isotropic_a_MHz": {"HSE06": -11.5, "DD-PBE0": -8.19, "r²SCAN": -9.99, "PBEsol": -7.15, "PBEsol on the mesh": -5.93}, "axial_b_MHz": {"HSE06": -6.61, "DD-PBE0": -5.23, "r²SCAN": -5.64, "PBEsol": -4.11, "PBEsol on the mesh": -3.68}, "principal_values_in_HSE06_MHz": [-24.7, -5.17, -4.63], "axis_of_b_in_HSE06": "0.64 0.54 -0.54"}, {"nucleus": "⁷³Ge", "count": 1, "caution": "Some of these results are doubtful; see the notes after them.", "place_Å": "1.44 -1.44 1.44", "from_the_nearest_atom_with_the_most_spin_Å": 4.21, "neighbours": "3 Si at 2.37 Å and 1 Cd at 2.50 Å", "spin_on_each_atom": {"HSE06": 0.008, "DD-PBE0": 0.012, "r²SCAN": 0.01, "PBEsol": 0.016, "PBEsol on the mesh": 0.081}, "spin_in_its_sphere_in_HSE06": {"s": -0.002, "p": 0.003, "d": 0.004}, "isotropic_a_MHz": {"HSE06": 4.82, "DD-PBE0": 3.46, "r²SCAN": 2.71, "PBEsol": 2.37, "PBEsol on the mesh": -2.46}, "axial_b_MHz": {"HSE06": 0.36, "DD-PBE0": 0.34, "r²SCAN": 0.35, "PBEsol": 0.33, "PBEsol on the mesh": -1.93}, "principal_values_in_HSE06_MHz": [5.54, 4.46, 4.46], "axis_of_b_in_HSE06": "-0.58 0.58 -0.58", "notes_on_the_results": {"caution": ["Between the one k-point and the mesh, PBEsol differs by over a third in this shell's largest hyperfine coupling, so every method is rough there."]}}, {"nucleus": "²⁹Si", "count": 6, "place_Å": "5.53 0.02 -5.58", "from_the_nearest_atom_with_the_most_spin_Å": 5.96, "neighbours": "4 Ge at 2.40 Å", "spin_on_each_atom": {"HSE06": 0.017, "DD-PBE0": 0.017, "r²SCAN": 0.018, "PBEsol": 0.017, "PBEsol on the mesh": 0.013}, "spin_in_its_sphere_in_HSE06": {"s": 0.001, "p": 0.007, "d": 0.001}, "isotropic_a_MHz": {"HSE06": -2.63, "DD-PBE0": -2.53, "r²SCAN": -3.91, "PBEsol": -2.99, "PBEsol on the mesh": -2.49}, "axial_b_MHz": {"HSE06": -1.27, "DD-PBE0": -1.25, "r²SCAN": -1.26, "PBEsol": -1.18, "PBEsol on the mesh": -0.79}, "principal_values_in_HSE06_MHz": [-5.16, -1.46, -1.27], "axis_of_b_in_HSE06": "0.68 -0.28 -0.67"}, {"nucleus": "²⁹Si", "count": 3, "place_Å": "-2.84 0.03 -2.84", "from_the_nearest_atom_with_the_most_spin_Å": 2.36, "neighbours": "4 Ge at 2.36 to 2.41 Å", "spin_on_each_atom": {"HSE06": 0.011, "DD-PBE0": 0.013, "r²SCAN": 0.01, "PBEsol": 0.014, "PBEsol on the mesh": 0.022}, "spin_in_its_sphere_in_HSE06": {"s": -0.001, "p": 0.001, "d": 0.003}, "isotropic_a_MHz": {"HSE06": 3.96, "DD-PBE0": 2.76, "r²SCAN": 2.05, "PBEsol": 1.77, "PBEsol on the mesh": 0.04}, "axial_b_MHz": {"HSE06": -0.7, "DD-PBE0": -0.68, "r²SCAN": -0.64, "PBEsol": -0.61, "PBEsol on the mesh": -0.91}, "principal_values_in_HSE06_MHz": [5.14, 4.17, 2.56], "axis_of_b_in_HSE06": "0.68 0.26 0.68"}, {"nucleus": "⁷³Ge", "count": 6, "place_Å": "4.15 1.41 -4.20", "from_the_nearest_atom_with_the_most_spin_Å": 3.81, "neighbours": "4 Si at 2.40 to 2.41 Å", "spin_on_each_atom": {"HSE06": 0.033, "DD-PBE0": 0.031, "r²SCAN": 0.031, "PBEsol": 0.028, "PBEsol on the mesh": 0.024}, "spin_in_its_sphere_in_HSE06": {"s": 0.002, "p": 0.02, "d": 0.001}, "isotropic_a_MHz": {"HSE06": -2.45, "DD-PBE0": -2.06, "r²SCAN": -2.92, "PBEsol": -2.12, "PBEsol on the mesh": -1.86}, "axial_b_MHz": {"HSE06": -1.09, "DD-PBE0": -0.96, "r²SCAN": -1.0, "PBEsol": -0.84, "PBEsol on the mesh": -0.7}, "principal_values_in_HSE06_MHz": [-4.62, -1.4, -1.33], "axis_of_b_in_HSE06": "0.64 0.46 -0.61"}, {"nucleus": "²⁹Si", "count": 6, "place_Å": "2.76 0.02 -2.81", "from_the_nearest_atom_with_the_most_spin_Å": 2.38, "neighbours": "4 Ge at 2.38 to 2.41 Å", "spin_on_each_atom": {"HSE06": 0.035, "DD-PBE0": 0.034, "r²SCAN": 0.031, "PBEsol": 0.032, "PBEsol on the mesh": 0.028}, "spin_in_its_sphere_in_HSE06": {"p": 0.011, "d": 0.003}, "isotropic_a_MHz": {"HSE06": 0.04, "DD-PBE0": -0.37, "r²SCAN": -2.67, "PBEsol": -1.17, "PBEsol on the mesh": -1.9}, "axial_b_MHz": {"HSE06": -2.02, "DD-PBE0": -1.83, "r²SCAN": -1.81, "PBEsol": -1.6, "PBEsol on the mesh": -1.17}, "principal_values_in_HSE06_MHz": [-4.0, 2.32, 1.81], "axis_of_b_in_HSE06": "0.68 -0.30 -0.67"}, {"nucleus": "²⁹Si", "count": 3, "place_Å": "0.02 -2.78 2.78", "from_the_nearest_atom_with_the_most_spin_Å": 4.79, "neighbours": "4 Ge at 2.37 to 2.41 Å", "spin_on_each_atom": {"HSE06": 0.014, "DD-PBE0": 0.015, "r²SCAN": 0.015, "PBEsol": 0.015, "PBEsol on the mesh": 0.023}, "spin_in_its_sphere_in_HSE06": {"s": 0.001, "p": 0.007}, "isotropic_a_MHz": {"HSE06": -1.71, "DD-PBE0": -1.47, "r²SCAN": -2.97, "PBEsol": -1.64, "PBEsol on the mesh": -1.69}, "axial_b_MHz": {"HSE06": -1.02, "DD-PBE0": -1.01, "r²SCAN": -1.02, "PBEsol": -0.95, "PBEsol on the mesh": -1.0}, "principal_values_in_HSE06_MHz": [-3.75, -0.79, -0.57], "axis_of_b_in_HSE06": "0.62 0.55 -0.55"}], "agreement_between_methods": {"about": "Each is against HSE06. The overlap is 1 − Σ|s − s′|/Σ(|s| + |s′|) over all atoms, and is 1 where their spins are the same. The counts and the mean are over the shells above that have a principal value of 5 MHz or more in HSE06, and the mean is of the changes' sizes, in the principal value whose axis lies nearest to that of HSE06's largest.", "DD-PBE0": {"overlap_of_the_atoms'_spins": 0.9, "shells_with_the_same_sign_of_a": "5 of 5", "same_strongest_shell": true, "mean_change_in_the_largest_principal_value_percent": 22}, "r²SCAN": {"overlap_of_the_atoms'_spins": 0.91, "shells_with_the_same_sign_of_a": "5 of 5", "same_strongest_shell": true, "mean_change_in_the_largest_principal_value_percent": 26}, "PBEsol": {"overlap_of_the_atoms'_spins": 0.82, "shells_with_the_same_sign_of_a": "5 of 5", "same_strongest_shell": true, "mean_change_in_the_largest_principal_value_percent": 39}}, "host_crystal": {"space_group": "F-43m", "primitive_cell_Å": ["2.7734 -2.7734 0.0000", "-2.7734 0.0000 -2.7734", "2.7734 2.7734 0.0000"], "supercell_matrix": [[3, 6, 3], [3, 0, 3], [3, 0, -3]], "nearest_image_Å": 16.6}, "run_times": ["a rough start in PBEsol or PBEsol+U, an HSE06 relaxation, and the couplings in HSE06 and then in the three other methods, and in PBEsol on a mesh, in VASP (216 atoms): 10,522 s on 32 vCPUs (Intel Xeon).", "a rough start in PBEsol or PBEsol+U and an HSE06 relaxation of the other state, in VASP (216 atoms): 5,914 s on 32 vCPUs (Intel Xeon)."]}